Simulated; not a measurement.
{"formula": "IrB3", "space_group": "P-6m2", "property": "plasma frequency and Fermi velocity", "method": {"name": "r²SCAN", "program": "The DFT code and BoltzTraP2 26.3.1", "known_error": "In our tests on 28 metals, its plasma frequencies missed the measured ones by 13% in the median and were mostly too high, most of all in the magnets Fe and FeSn, at 1.7 and 2.6 times the measured."}, "notes": ["BoltzTraP2 interpolated the bands from 416 irreducible k-points. The sums over the Fermi surface are at 300 K, without spin–orbit coupling. The plasma frequency is Drude's, unscreened. All electrons are taken to have one mean free path λ, which isn't calculated. Correlations that make electrons heavier are left out."], "structure": {"cell": {"a": 2.919, "c": 4.608}, "sites": [["Ir", "1a", 0, 0, 0], ["B", "1b", 0, 0, 0.5], ["B", "2h", "1/3", "2/3", 0.3278]], "relaxed_in": "r²SCAN", "starting_structure": "a calculated one from the Open Quantum Materials Database"}, "values": {"plasma_frequency_eV": 7.11, "rms_fermi_velocity_1e5_m_per_s": 6.81, "resistivity_times_mean_free_path_1e-16_ohm_m2": 6.95, "lowest_plasma_frequency_eV": 5.24, "highest_plasma_frequency_eV": 9.84, "resistivity_times_mean_free_path_along_best_axis_1e-16_ohm_m2": 3.89, "resistivity_times_mean_free_path_along_worst_axis_1e-16_ohm_m2": 11.5}, "ground_state": {"method": "r²SCAN", "program": "dft", "energy_above_hull_meV_per_atom": 132, "magnetic_order": "none"}, "notes_on_the_results": {"notes": ["The plasma frequency is 5.24 eV in the ab plane and 9.84 along c, with a root mean square of 7.11. On their own k-mesh, these sums have 0.35 states per eV and atom at the Fermi level.", "The resistivity times λ is 11.5 × 10⁻¹⁶ Ω m² in the ab plane and 3.89 along c, with a harmonic mean of 6.95."]}, "run_times": {"this_property": ["r²SCAN single point with band energies, 3 runs (4 atoms, 1,764 k-points): from 8 s (bands at 180 k-points) to 12 s (bands at 320 k-points) on 4 vCPUs (Intel Xeon), summing to 30 s.", "BoltzTraP2, band interpolation and Boltzmann transport, 2 runs (4 atoms, 3 bands): 7 s (180 irreducible k-points) and 7 s (416 irreducible k-points) on 4 vCPUs (AMD EPYC).", "Together these used 2.9 vCPU-minutes."]}}